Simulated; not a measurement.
{"formula": "Ca5Zn2Al", "space_group": "I4/mcm", "property": "magnetic moments under pressure", "method": {"name": "r²SCAN, from cells of slightly less and more volume with the shape and atoms relaxed, at 0 K", "program": "dft", "known_error": "In our tests of r²SCAN on three strongly magnetic metals, the net moment's fall with pressure was within 12% of the measured one in two of them, but three times too small in YFe₂, and in 29 crystals whose d ln m/d ln V was 1 or more, another meta-GGA found no magnetic order in half, and typically differed by a factor of two in the rest."}, "caution": "The crystal's structure or ground state is in some doubt; see the notes after the results.", "structure": {"cell": {"a": 7.914, "c": 15.237}, "sites": [["Ca", "4c", 0, 0, 0], ["Ca", "16l", 0.1763, 0.6763, 0.1459], ["Zn", "8h", 0.3896, 0.8896, 0], ["Al", "4a", 0, 0, 0.25]], "relaxed_in": "r²SCAN", "starting_structure": "a calculated one from the Alexandria database"}, "values": {"log_moment_slope_with_log_volume": -0.88, "hydrostatic_bulk_modulus_GPa": 30.7}, "ground_state": {"method": "r²SCAN", "program": "dft", "energy_above_hull_meV_per_atom": 0, "magnetic_order": "ferrimagnetic"}, "notes_on_the_results": {"notes": ["With 2% less and more volume (steps of 0.02 in ln V), and the shape and atoms relaxed, in the same magnetic order, the pressure changes by +0.64 and −0.59 GPa, which is a bulk modulus of 30.7 GPa. Each 1% of volume changes a by 0.26% and c by 0.48%.", "The integral of the spin density's size, which is 0.10 μB per atom, changes by +1.65% when squeezed and by −1.85% when stretched, so d ln m/d ln V is −0.88. The net moment changes by +0.011 and −0.013 μB per formula unit.", "The remaining notes are on the crystal's structure and ground state.", "DFT often gives a metal weak moments that the real one lacks, so this one's may not be real."]}, "run_times": {"this_property": ["r²SCAN relaxation in a fixed cell, 7 runs (16 atoms, 200 k-points, spin-polarised): from 43 s (1 step) to 98 s (3 steps) on 16 vCPUs (Intel Xeon), summing to 7.4 min."]}}